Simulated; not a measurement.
{"series": "The residual resistivity of metals with Br on sites of the host, about 3 for each 100 of all the crystal's sites", "what_changes": "the host", "about": "These values are gathered from the members' own records, and the series may have further members that aren't given here. A pair of members is compared in the methods that have both. The methods disagree on it if two put it in opposite orders, each by more than any stated margin, and it's otherwise too close to tell if one is within that margin. Signs are counted likewise. A percentage is null where the mean size is within the margin. Agreement between methods doesn't show that they're right.", "quantities": [{"quantity": "the residual resistivity, in µΩ·cm", "methods_and_checks": ["The Kubo–Greenwood formula on plane-wave DFT in VASP, with our own extrapolation from an added scattering rate η to none, in three random supercells of about 200 sites, with their atoms at rest after relaxations by a learned potential and then PBEsol. The cells' scatter leaves a value unsure by several per cent or more, in all the methods alike, so close members' order is unsure. We didn't calculate whether a crystal would hold so much disorder. We compared about 680 of our results with about 3 defects for each 100 sites, in PBEsol, with the dilute limit by another method and program, which they needn't match exactly. In hosts with ample carriers, about 530 defects with no spin gave a median of 0.99 times that limit, with four fifths between 0.78 and 1.22 times, and all between 0.3 and 2.5. Another 70 weak scatterers, whose limit is under 5 µΩ·cm, gave 0.8 to 2.3 times, and 34 that were run with spin 0.2 to 1.9. In semimetals and other hosts with few carriers, 46 gave 0.1 to 3.3 times. That leaves out the cases that we call unresolved and ten whose guests lay in another place, and no larger amount was compared. The functionals share these errors, so their spread is no bound on them. This method narrowly passed its lab check on crystals. r²SCAN (or PBEsol, for three with moments) was off by a factor of 1.32 on average, where our limit for passing is 1.35, against the measured residual resistivities of 21 crystals with 2 to 26% of vacancies or solutes. It gave 0.6 to 1.3 times the measured value, but 3.5 times for one nitride whose perfect crystal is unstable. It put in the right order all ten pairs that differ only in amount, and whose measured values differ by over 20%. None had interstitials or exchanged atoms, and none was of NiAl, TiN, Ru, Mo, Rh or Ir."], "members": [{"member": "Cu (fcc), with 2.9 for each 100 of all its sites", "r²SCAN": 22.0, "PBEsol": 21.9, "LDA": 21.8}, {"member": "Al (fcc), with 2.9 for each 100 of all its sites", "note": "In the relaxation up to 6 of a cell's atoms on sites moved by over 0.6 Å, so many of its defects may have changed their form, and the name says only how they began.", "r²SCAN": 12.1, "PBEsol": 10.6, "LDA": 10.2}, {"member": "Ir (fcc), with 2.9 for each 100 of all its sites", "r²SCAN": 14.8, "PBEsol": 14.9, "LDA": 14.8}, {"member": "Mo (bcc), with 3.0 for each 100 of all its sites", "r²SCAN": 29.5, "PBEsol": 27.7, "LDA": 27.2}, {"member": "Rh (fcc), with 2.9 for each 100 of all its sites", "r²SCAN": 11.9, "PBEsol": 12.0, "LDA": 12.0}, {"member": "Ru (hcp), with 3.1 for each 100 of all its sites", "r²SCAN": 30.8, "PBEsol": 30.7, "LDA": 30.3}, {"member": "Ta (bcc), with 3.0 for each 100 of all its sites", "r²SCAN": 23.0, "PBEsol": 21.7, "LDA": 21.2}, {"member": "W (bcc), with 3.0 for each 100 of all its sites", "note": "Spin–orbit coupling, which these values lack, raised the resistivity of a lone defect of their sort by 52% in our other runs.", "r²SCAN": 36.1, "PBEsol": 33.1, "LDA": 32.5}], "agreement": {"margin": 2.0, "all methods": {"on_each_member's_sign": {"agree": 8, "disagree": 0}, "on_each_pair's_order": {"agree": 25, "disagree": 0, "too_close_to_tell": 3}}, "PBEsol against r²SCAN": {"on_each_member's_sign": {"agree": 8, "disagree": 0}, "on_each_pair's_order": {"agree": 25, "disagree": 0, "too_close_to_tell": 3}, "mean_difference": -0.95, "mean_absolute_difference_as_percent_of_the_mean_size": 4.4, "mean_absolute_difference_in_changes_between_members_as_percent_of_their_mean_size": 11.9}, "LDA against r²SCAN": {"on_each_member's_sign": {"agree": 8, "disagree": 0}, "on_each_pair's_order": {"agree": 25, "disagree": 0, "too_close_to_tell": 3}, "mean_difference": -1.28, "mean_absolute_difference_as_percent_of_the_mean_size": 5.8, "mean_absolute_difference_in_changes_between_members_as_percent_of_their_mean_size": 14.2}}}]}